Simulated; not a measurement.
{"formula": "Mg2AuGa2", "space_group": "C2/m", "property": "Mössbauer parameters", "of": {"nucleus": "197Au"}, "method": {"name": "r²SCAN", "program": "dft", "known_error": "Those of linear gold(I) were 11 to 38% too small, and those of square-planar gold(III) up to 1.9 mm/s off, most of all where the measured one is near zero."}, "notes": ["Spin–orbit coupling is left out, which can move the gradients at and beside Au. In our tests it moved some heavy elements' by next to nothing, and Bi's in Bi₂Se₃ by over half.", "Where the asymmetry is near 1, the signs and Vzz's axis say little.", "The line was fitted to shifts from −1.47 to +2.45 mm/s, so one outside that range may be further off."], "values": {"sites": {"Au": {"isomer_shift_mm_per_s": null, "quadrupole_splitting_mm_per_s": -2.36, "Vzz_1e21_V_per_m2": -20.0, "asymmetry": 0.84, "Vzz_axis": "towards a neighbouring Ga"}}}, "structure": {"cell": {"a": 12.749, "b": 3.643, "c": 8.478, "beta": 109.28}, "sites": [["Mg", "4i", 0.1446, 0, 0.4899], ["Mg", "4i", 0.1449, 0, 0.9064], ["Au", "4i", 0.2422, 0, 0.2437], ["Ga", "4i", 0.42, 0, 0.8457], ["Ga", "4i", 0.4593, 0, 0.3445]], "relaxed_in": "r²SCAN", "starting_structure": "a calculated one from the Alexandria database"}, "ground_state": {"method": "r²SCAN", "program": "dft", "energy_above_hull_meV_per_atom": 22, "magnetic_order": "none"}, "notes_on_the_results": {"notes": ["The parameters are for atoms at rest. Velocities are for the γ ray of 77.3 keV. The splitting has the sign of eQVzz, for the ground level's tabulated quadrupole moment Q of +547 mb (Stone, IAEA, INDC(NDS)-0833, 2021).", "At Au the isomer shift comes out as +4.90 mm/s.", "By Löwdin's projections in the DFT code, Au's d orbitals hold 9.69 electrons, and dxy + dx²−y² − (dxz + dyz)/2 − dz² is +0.08, with z along the axis of Vzz. These counts move charge from anions to cations, so they compare only between sites with like neighbours, and to about 0.03 electron. A positive imbalance makes Vzz more positive, but uneven p orbitals, which aren't counted, often outweigh it.", "The isomer shift is against a source in Pt, from the density at the nucleus by a straight line that is fitted to the measured shifts of 12 sites. It misses those by nearly a fifth of their range, so the shift isn't given as a value."]}, "run_times": {"this_property": ["r²SCAN single point with electric field gradients (10 atoms, 2,304 k-points): 69 s on 16 vCPUs (Intel Xeon).", "r²SCAN single point with electric field gradients on a coarser k-mesh as a check (10 atoms, 1,120 k-points): 3.0 min on 4 vCPUs (Intel Xeon).", "r²SCAN single point (10 atoms, 480 k-points): 14 s on 16 vCPUs (AMD EPYC).", "Together these used 34 vCPU-minutes."]}}